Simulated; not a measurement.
{"formula": "FeAl2S4", "space_group": "I-42m", "property": "altermagnetism and spin splitting", "method": {"name": "r²SCAN", "program": "dft", "known_error": "Its classing of a given order agreed with a second analysis for all 137 antiferromagnets in our tests, so it is as sure as the calculated order and structure."}, "notes": ["These values belong to the calculated collinear order, which may well not be the real one, and another order would have others.", "In the calculated order, spins are opposed in half of the Fe–Fe pairs at 5.17 Å and in half at 6.59 Å. The real crystal's pattern can be another.", "The remaining notes are on the crystal's structure and ground state.", "r²SCAN can choose the wrong magnetic order, or give one to a crystal that really has none."], "caution": "The crystal's structure or ground state is in some doubt; see the notes after the results.", "values": {"is_altermagnet": false, "largest_spin_moment_within_a_sphere_μB": 3.28}, "structure": {"cell": {"a": 5.166, "c": 10.981}, "sites": [["Fe", "2a", 0, 0, 0], ["Al", "4d", 0, 0.5, 0.25], ["S", "8i", 0.245, 0.245, 0.3726]], "relaxed_in": "r²SCAN", "starting_structure": "a calculated one from the Alexandria database"}, "ground_state": {"method": "r²SCAN", "program": "dft", "energy_above_hull_meV_per_atom": 0, "magnetic_order": "antiferromagnetic"}, "notes_on_the_results": {"notes": ["It isn't an altermagnet, since a translation takes one spin's atoms to the other's, which makes the two spins' bands the same at every k-point. None of the orders that were searched is one.", "The remaining notes are on the crystal's structure and ground state.", "Without a U, the gap in r²SCAN of a compound with moments on an open d shell can be several times too narrow."]}}